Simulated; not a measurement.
{"formula": "YIn", "space_group": "Cmcm", "property": "relaxed structure and formation energy", "method": {"name": "r²SCAN", "program": "dft", "known_error": "On alloys and other crystals with few anions or none in our tests, it missed measured formation enthalpies by 0.05 eV per atom and volumes by 1.5% on average. Its competing phases and elements may have used any of our builds. Put on one zero, their energies agreed within 0.13 meV per atom in nine of ten, but about one magnetic run in fifty ended in another state."}, "notes": ["A learned potential took the relaxation's first steps, and DFT finished it. No distortion of lower symmetry was looked for, except any that an order of spins or orbitals brings, so the crystal may be unstable against one.", "The hull is built from a list of measured and predicted phases of these elements, in the same method. Most of those were relaxed by a learned potential and then loosely by DFT, which in a few left the potential's cell as it was.", "In our tests the cohesive energies of 22 transition metals missed by 0.4 eV per atom on average, and a compound carries its elements' errors in proportion.", "The states at the Fermi level are averaged over about 0.1 eV.", "The formation energy is relative to hcp Y (ferromagnetic in r²SCAN, unlike the real metal; the moments lower that metal by about 40 meV per Y atom) and tetragonal In."], "caution": "Some of these results are doubtful; see the notes after them.", "structure": {"cell": {"a": 4.546, "b": 11.43, "c": 4.36}, "sites": [["Y", "4c", 0, 0.137, 0.25], ["In", "4c", 0, 0.4163, 0.25]], "relaxed_in": "r²SCAN", "before_relaxation": {"source": "a calculated one from the Alexandria database", "space_group": "Cmcm", "cell": {"a": 4.595, "b": 11.492, "c": 4.317}, "sites": [["Y", "4c", 0, 0.1368, 0.25], ["In", "4c", 0, 0.4138, 0.25]]}}, "values": {"formation_energy_eV_per_atom": -0.621, "energy_above_hull_meV_per_atom": 0, "cohesive_energy_eV_per_atom": 3.88, "band_gap_eV": 0.0, "states_at_fermi_level_per_eV_per_atom": 0.62, "unenhanced_sommerfeld_coefficient_mJ_per_K2_per_mol_of_atoms": 1.45, "density_g_per_cm3": 5.97, "volume_Å3_per_atom": 28.32, "magnetic_order": "ferromagnetic", "kind_of_order_is_decided_in_this_method": false, "net_moment_μB_per_formula_unit": 0.2, "dimensions_of_bonding": 3, "is_polar": false, "nearest_neighbours_Å": {"In–In": 2.9, "Y–In": 3.19}, "neighbours": {"Y": "7 In (1 at 3.19, 4 at 3.21 and 2 at 3.40 Å)", "In": "2 In at 2.90 Å (97° apart) and 7 Y (1 at 3.19, 4 at 3.21 and 2 at 3.40 Å)"}, "shortest_distances_of_other_pairs_Å": {"Y–Y": 3.82}, "lowest_mixture_of_other_formulas": [{"formula": "Y3In2", "space_group": "I4/mcm", "share_of_atoms": 0.556, "formation_energy_eV_per_atom": -0.592, "structure_is_by_analogy": true}, {"formula": "Y3In5", "space_group": "Pnma", "share_of_atoms": 0.444, "formation_energy_eV_per_atom": -0.621, "structure_is_from": "the Materials Project"}], "energy_above_that_mixture_meV_per_atom": -16}, "measured": ["Measured on YIn (Pm-3m): volume 27.65 Å³/atom (diffraction)."], "notes_on_the_results": {"notes": ["Another structure of this formula, one from the Materials Project in space group P4/mmm, lies 9 meV per atom above the crystal.", "Another structure of this formula, a measured one (COD 1539397) in space group Pm-3m, lies 17 meV per atom above the crystal.", "The relaxed crystal is itself among the listed phases, one built by analogy with a form of YAl.", "The magnetic order is undecided, since the lowest states are too close to rank with confidence. DFT often gives a metal weak moments that the real one lacks, so this one's may not be real."]}, "run_times": {"relaxation_and_ground_state": ["The learned potential PET-MAD, first guess at the structure, which DFT may not use (4 atoms): 13 s on 4 vCPUs (AMD EPYC).", "r²SCAN single point, 9 runs: from 7 s (4 atoms, 96 k-points, spin-polarised) to 14 s (8 atoms, 210 k-points, spin-polarised, light settings) on 4 vCPUs (AMD EPYC), summing to 1.7 min.", "r²SCAN single point, 2 runs (8 atoms, spin-polarised, light settings): 8 s (200 k-points) and 10 s (240 k-points) on 16 vCPUs (AMD EPYC).", "r²SCAN relaxation, 3 runs (4 atoms): from 14 s (420 k-points, spin-polarised, 6 steps) to 31 s (1,944 k-points, spin-polarised, 4 steps) on 16 vCPUs, summing to 62 s.", "r²SCAN single point with band energies (4 atoms, 1,944 k-points, bands at 304 k-points, spin-polarised): 23 s on 16 vCPUs (AMD EPYC).", "Together these used 35 vCPU-minutes."]}}